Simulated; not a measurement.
{"formula": "LiCl", "space_group": "Fm-3m", "property": "sound speeds, the Debye temperature, and rough estimates of the thermal conductivity", "method": {"name": "Christoffel's equation for sound, starting from the crystal as relaxed in RPBE", "program": "dft", "run_in": "RPBE", "by_quantity": ["Debye temperature, longitudinal speed of sound, transverse speed of sound: RPBE, from the elastic constants"], "in_general": "The elastic constants, from strained cells in the ground state's own method, give the speeds and the Debye temperature. Cahill's model gives the conductivity of a glass, and Slack's formula a rough one for the crystal, with no scattering calculated and the anharmonicity guessed from Poisson's ratio. In our test on 51 measured crystals, with r²SCAN's elastic constants, Slack's was typically off by a factor of 2.6, either way. The ground state's own program gives the stresses. Our own scripts fit the elastic constants to them, and apply the published formulas."}, "structure": {"cell": {"a": 5.259}, "sites": [["Li", "4a", 0, 0, 0], ["Cl", "4b", 0.5, 0.5, 0.5]], "relaxed_in": "RPBE", "starting_structure": "a measured one from the Crystallography Open Database"}, "values": {"longitudinal_sound_speed_of_a_polycrystal_in_km/s": 5.05, "shear_sound_speed_of_a_polycrystal_in_km/s": 2.92, "Debye_mean_of_the_sound_speeds_in_km/s": 3.19, "highest_sound_speed_in_any_direction_in_km/s": 5.51, "lowest_sound_speed_in_any_direction_in_km/s": 2.24, "acoustic_impedance_of_a_polycrystal_in_MRayl": 9.8, "Debye_temperature_from_the_elastic_constants_in_K": 361, "least_lattice_thermal_conductivity_at_300_K_by_Cahill's_model_in_W/(m_K)": 0.8, "lattice_thermal_conductivity_at_300_K_by_Slack's_formula_in_W/(m_K)": 7.9}, "notes_on_the_results": {"notes": ["Sound, from the elastic constants by the DFT code's RPBE: in a polycrystal 5.05 km/s lengthwise and 2.92 in shear, from a bulk modulus of 27.4 GPa, a shear modulus of 16.5 GPa and a density of 1.94 g/cm³. Its acoustic impedance is 9.8 MRayl.", "The three waves' speeds in km/s are 4.56, 3.48 and 3.48 along a. Over all directions they range from 2.24 to 5.51.", "Debye temperature: 361 K, from a mean speed of 3.19 km/s, which is over the single crystal's directions and weights the slowest waves most.", "Cahill's model gives 0.80 W/(m K) at 300 K for the conductivity that its lattice would have as a glass, which is roughly the least that it could have.", "Slack's formula gives 7.9 W/(m K) at 300 K, for 2 atoms in the primitive cell and a Grüneisen parameter of 1.50, which is only guessed from Poisson's ratio, 0.25. No scattering of phonons was calculated."]}, "run_times": {"this_calculation": ["RPBE relaxation in a fixed cell for the elastic constants, 2 runs (2 atoms, 8×8×8 k-mesh, 1 step): 1 s each on 4 vCPUs (Intel Xeon)."]}}